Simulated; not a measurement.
{"formula": "SrPt2Zn5", "space_group": "Immm", "property": "optical response and colour of a metal", "method": {"name": "r²SCAN", "program": "dft", "known_error": "In our tests on 21 metals, its reflectance near 633 nm missed the measured one by 4 percentage points in the median, but by 19 to 28 in copper, TiN and AuAl₂, and in an earlier test by 38 in VN."}, "notes": ["The spectrum is that of independent particles, without local fields or spin–orbit coupling. The free electrons' damping isn't calculated, but taken as 0.1 eV. The transitions between bands are smeared by 0.1 eV, and their lifetimes, which would smooth peaks and dips, are left out.", "A reflectance is a flat surface's at normal incidence, and the colour is that of its mirror reflection in daylight. They and ε are means over polarisations. The film is free-standing and has that mean ε, and the sunlight is AM1.5G. The sphere is far smaller than the wavelength, and a value for a range is a mean over photon energy.", "The lowest plasmon is taken as the first energy at which ε₁ rises through zero with an ε₂ under 2, or under 5 if that zero is sharp. The strongest peak of energy loss can lie far higher. Over 8 eV ε₁ often grazes zero, so the plasmon can be many eV wide, and another zero could have counted. Its energy hasn't been tested against measurement."], "values": {"unscreened_plasma_energy_of_free_electrons_eV": 5.34, "least_unscreened_plasma_energy_over_polarisations_eV": 5.13, "polarisation_of_plasmon_and_onset": "none, as they are those of the mean ε", "lowest_plasmon_eV": 11.15, "interband_onset_eV": null, "reflectance_percent": {"450 nm": 64, "550 nm": 70, "633 nm": 70, "650 nm": 71}, "permittivity_at_633_nm": {"ε1": -13, "ε2": 16}, "interband_ε2": {"0.5 eV": 77, "0.75 eV": 53, "1 eV": 35, "1.25 eV": 28, "1.5 eV": 24, "2 eV": 16, "3 eV": 6.5, "5 eV": 4.5}, "plasmonic_quality_−ε1/ε2_at_633_nm": 0.8, "colour_CIELAB": {"L*": 87, "a*": -2, "b*": 4, "C*": 5}, "sunlight_absorbed_by_an_opaque_piece_percent": 28, "daylight_through_a_10_nm_film_percent": 27, "width_of_hyperbolic_range_eV": 0.0, "absorption_of_a_small_sphere_in_water_um2_per_um3": {"400 to 700 nm": 23, "700 to 1350 nm": 3.9}, "mean_interband_ε2_from_800_to_2500_nm": 41}, "structure": {"cell": {"a": 4.068, "b": 7.349, "c": 9.974}, "sites": [["Sr", "2a", 0, 0, 0], ["Pt", "4j", 0.5, 0, 0.2534], ["Zn", "2d", 0.5, 0, 0.5], ["Zn", "8l", 0, 0.1841, 0.3461]], "relaxed_in": "r²SCAN", "starting_structure": "a calculated one from the Alexandria database"}, "ground_state": {"method": "r²SCAN", "program": "dft", "energy_above_hull_meV_per_atom": 68, "magnetic_order": "none"}, "notes_on_the_results": {"notes": ["The free electrons' plasma energy is 5.34 eV (5.6 along a, 5.1 along b and 5.2 along c). The mean ε₁ first rises through zero at 6.85 eV, but with an ε₂ of 2.3 that is too damped to count as a plasmon. With such a loss a zero counts only if its width is under a fifth of its energy, and this one's width is 2.04 eV. The lowest zero that is sharp, or has little loss, is the plasmon at 11.15 eV.", "The mean ε₂ of the transitions between bands is already over 1 at 0.3 eV, the lowest energy that is looked at, so no onset is given. A clear window, in which it stays under 1 just above the plasmon, is looked for only where the plasmon lies under 5 eV.", "At 633 nm, depending on the polarisation, it reflects 66% along a, 71% along b and 74% along c, a contrast of 8 points.", "The absorption of a small sphere of it in water has no strong, clear peak between 0.5 and 5 eV, but rises to 107 μm² per μm³ by 5 eV. The sphere's plasmon needs ε₁ near −3.5 and a small ε₂.", "From 3.97 eV to 4.47 eV, ε₁ is negative for one polarisation and positive for another, and that is the widest of several such stretches. But to count as hyperbolic it has to be larger in size than ε₂ in both, and no such range is 0.05 eV wide. Within that stretch it comes nearest at 4.20 eV, where ε is −2.0 + 5.8i along a, −2.5 + 4.9i along b and 1.1 + 5.4i along c."]}, "run_times": {"this_property": ["r²SCAN single point with independent-particle optics (8 atoms, 432 k-points, 216-point k-mesh for the optics, 114 bands, k·p interpolation between the k-points): 77 s on 4 vCPUs (AMD EPYC)."]}}